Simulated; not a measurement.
{"formula": "Y3CuSnS7", "space_group": "P6_3", "property": "electronic permittivity and Born charges", "method": {"name": "HSE06 perturbation theory, with the ions held, on the structure from r²SCAN", "program": "dft", "known_error": "In our tests of HSE06 on 19 crystals without moments, the electronic permittivity was typically 2% from the measured one, and at worst 35% too low."}, "notes": ["The indices and the reflectance, at normal incidence, hold well below the gap and above the vibrations, and the polarisability is by Clausius and Mossotti's relation. A single permittivity is a mean over directions, and the single index and the reflectance follow from the mean electronic permittivity. The principal indices are listed lowest first, and the birefringence is their spread.", "Tensors have x along a and y in the plane of a and b, and a Born tensor is that of the atom at its site's listed position, with a row for each direction of the field. An element's sites are numbered in the structure's order.", "The structure's stability wasn't tested in HSE06.", "The values leave out spin–orbit coupling.", "The remaining notes are on the crystal's structure and ground state.", "r²SCAN puts Cu's and Ag's filled d levels too high, so such a compound's gap is typically 0.6 to 1.1 eV too narrow, and can close."], "values": {"electronic_permittivity": 6.61, "refractive_index": 2.57, "principal_refractive_indices": [2.567, 2.574, 2.574], "birefringence": 0.008, "reflectance_below_the_gap": 0.194, "electronic_polarisability_Å3_per_formula_unit": 40.0, "electronic_permittivity_tensor": [[6.63, 0, 0], [0, 6.63, 0], [0, 0, 6.59]], "born_charges_e": [{"site": "Y", "mean": 4.0, "tensor": [[3.5, -0.08, -0.2], [0.03, 4.74, -0.35], [-0.1, 0.24, 3.76]]}, {"site": "Cu", "mean": 0.31, "tensor": [[0.34, -0.03, 0], [0.03, 0.34, 0], [0, 0, 0.24]]}, {"site": "Sn", "mean": 3.38, "tensor": [[3.27, 0.1, 0], [-0.1, 3.27, 0], [0, 0, 3.58]]}, {"site": "S1", "mean": -2.22, "tensor": [[-2.1, -0.05, 0], [0.05, -2.1, 0], [0, 0, -2.46]]}, {"site": "S2", "mean": -2.2, "tensor": [[-2.37, 0.15, -0.11], [0.18, -2.26, 0.09], [-0.4, 0.01, -1.98]]}, {"site": "S3", "mean": -2.28, "tensor": [[-2.85, -0.02, -0.12], [-0.14, -1.77, 0.32], [-0.1, 0.22, -2.23]]}]}, "structure": {"cell": {"a": 9.736, "c": 6.259}, "sites": [["Y", "6c", 0.1526, 0.3602, 0], ["Cu", "2a", 0, 0, 0.3847], ["Sn", "2b", "1/3", "2/3", 0.5648], ["S", "2b", "1/3", "2/3", 0.184], ["S", "6c", 0.0831, 0.5612, 0.7449], ["S", "6c", 0.1161, 0.2607, 0.4173]], "relaxed_in": "r²SCAN", "starting_structure": "a calculated one from the Materials Project"}, "ground_state": {"method": "r²SCAN", "program": "dft", "energy_above_hull_meV_per_atom": 15, "magnetic_order": "none"}, "run_times": {"this_property": ["HSE06 single point (24 atoms, 12 k-points): 27 s on 16 vCPUs (AMD EPYC).", "HSE06 DFPT permittivity and Born charges with their ground state (24 atoms, 12 k-points, further k-points of its own for the field's response): 2.8 min on 32 vCPUs (AMD EPYC).", "Together these used 95 vCPU-minutes."]}}